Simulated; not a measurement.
{"film": "Mo", "face": "Mo(110)", "precursor": "MoOCl3", "co_reactants": ["CH3CH(CH3)OH"], "about": "A calculated cycle of thermal atomic layer deposition (ALD), in growth on one face of the film itself, so it says nothing of nucleation on another material. Its values are calculated, and use a measurement only where they say so. The precursor and the process may never have been tried, and volatility wasn't calculated. * marks an adsorbed species, (g) a gas and (s) a solid. Formulas show which atoms are joined, and no multiple bonds.", "caveat": "In rev-vdW-DF2's tests of this slab with Cl, CO and an adatom, a finer k-mesh than the energies' moved an energy of adsorption by up to 0.03 eV (1.5%), a wider cell (where the site was the same) by 0.02 eV (0.8%), and more held layers by 0.02 eV (0.9%), where the percentages are of those energies' mean size.", "series": ["Thermal ALD on Mo(110) with CH3CH(CH3)OH, in which the metal's precursor changes", "Thermal ALD on Mo(110) from MoOCl3, in which the co-reactant changes", "Thermal ALD from MoOCl3 and CH3CH(CH3)OH, in which the film or its face changes"], "conditions": "MoOCl3 at 10 Pa for 2 s, then CH3CH(CH3)OH at 100 Pa for 10 s, each followed by 5 s in vacuum. Single MoOCl3 units are in equilibrium with larger molecules, which are taken to land as such units with no barrier.", "method": {"slab": "The slab was cut from the crystal at rev-vdW-DF2's lattice (a = 3.149 Å), and is 6.7 Å thick, with its lowest 50% of atoms held.", "dft": "Plane-wave PAW DFT in our DFT code. Each adsorbed fragment and each step was calculated alone on a slab about 11 to 14 Å wide. Learned potentials proposed poses and paths, and rev-vdW-DF2 gave the structures and the adsorbates' harmonic vibrations. r²SCAN+rVV10, optB88-vdW and RPBE are single points on those. optB88-vdW is close kin to rev-vdW-DF2, so their agreement shows little. RPBE has no dispersion, and can leave a molecule unbound on those structures, which acts as a false barrier to its landing, so its kinetics means little for bulky precursors.", "network": "The steps were listed by rule: the loss of each ligand, the scissions of small fragments, chosen transfers of H and of ligands, and the ways to volatile products. A step outside that list may be faster. A metal complex or silane that any of our cycles doses is taken only in the pose in which it lands, even where a step makes it on the face. Some have a form that is lower by 0.2 to about 2 eV, so such a step can be far too slow. A larger ligand breaks down only by the one or two routes that a rough search with the learned potential PET-MAD found easiest, and takes H in one order. That choice matters: for one Ru precursor, adding other cycles' carbon fragments cut the growth 7 to 600 times, and the precursor's own deposition thousands of times.", "rates": "Harmonic transition-state theory, on the adsorbates' own modes less a saddle's lowest, with those under 50 cm⁻¹ raised to that, and ideal gases with their full entropy. There's no tunnelling, and equivalent paths count once. Diffusion and a molecule's landing in its adsorbed state are assumed to have no barrier. An atom joins or leaves a solid, with no barrier, as a bare adatom. On a flat face a lone one usually lies well above the solid, so the last ligand may leave more easily at a real step or island. A metal atom can also do so with one of the face's O, as at a kink, and in a further run with one halogen. Either can give etching, which may or may not be real. Where DFT's layers of a compound film's own elements, or of Al or Zn, gather into islands, atoms also pass straight between those and the solids, which can speed etching as well as growth, though a step's values are a lone adatom's. Other atoms first have to leave theirs.", "simulation": "Our own mean-field rate equations, with 15 sites a nm² and nothing fitted to measurements, ran from the clean face for up to 100 cycles. Residues can go on building up for thousands, so even a growth that isn't marked as still changing may later fall, or stop. By-products never return, one with a metal, Si or B but no C or H leaves no faster than its vapour pressure in that functional allows (where it isn't also a reactant, and the calculated solids and 100 Pa of O2 can make it up; RPBE's is often many powers of ten above the others', and can give false etching), and the face keeps its structure. In a cycle, residues stay on top and block the face, and a solid that their chemical potentials favour is only noted. The precursor was also run by itself, on the steps that all its cycles on this face share, and once more with its metal's carbides, nitrides, oxides and phosphides free to grow and one atomic layer of the film within reach. Any carbon of its own can also become graphite, with no barrier, in a third such run, and in no other. In those three its own O, and its N except on a nitride, are crowded as its other fragments are. No other solid has a surface of its own, so the model can miss the growth of an oxide that ends a real window. The cycles ended sooner only where they repeated exactly, or were very slow to integrate. Any others are marked as still changing if their deposit varied by over 5% plus 0.005 atoms a nm² in the last 30, unless they swing. A swing's mean can depend on the time steps. Bare foreign adatoms that are under 1e-20 a site name no solid, unless the face also holds islands of them, or bare carbon chains.", "crowding": "A fragment's binding weakens as in DFT's layers of it, or of one with the same two or more atoms other than H, and steeply beyond the densest, which a small cell can make too sharp for a large ligand. Any other, and NH3, is raised by the layer's spreading pressure times its van der Waals footprint, and if it's volatile by at most its binding. Any attraction in DFT's layers is left out, unless single atoms gather into islands. A gas with a calculated vapour pressure counts as volatile above 1e-4 Pa, a sharp switch that can itself start or stop the growth. Only this cycle's own layers lend their curves, so another cycle on this face may crowd the same fragment differently. A molecule that may lie on top of the layer takes almost no room, so one that evaporates slowly can pile up past a layer. A metal complex's saddle is raised as its reactants are, and any other by the mean of its two sides. There are no hydrogen bonds between unlike species, so NH3 and H2O are hindered too much. In 5678 of our rev-vdW-DF2 calculations of a fragment or a saddle in a layer of another, made after this rule was chosen, the mean rise was 0.52 eV, and 0.80 eV by this rule, whose mean error was 0.50 eV (77% of the rises' mean size). 40% of those layers were of O, CO, Cl or F, and 75% on pure metals. A full layer can jam, since a step's products need their whole size in it, which can give a false lack of growth. Growth can be very sensitive to those sizes: making one residue 7% smaller cut one cycle's a hundredfold, and giving fragments that differ only in H their own sizes, in place of one, moved some onsets by over 200 K, in several functionals alike. The model also assumes that H crowds only H, that bare metal atoms crowd only each other, that a co-reactant's own O, N, halogen, Si, B, Al or Zn species crowd only each other (but for O beside a halide or oxide precursor), and that all the rest crowd each other. In DFT's layers those groups do crowd each other. The assumption stands in for a real layer's defects and for reactions on top of it, so the groups' amounts can add up to more than a real face holds. One further run has a single group. Where a layer was calculated in two cells, and its lone fragment binds more strongly in the wider one than in the narrower, that gain is left out, as is any smaller repulsion."}, "checks_against_measurements": ["This model missed our pass mark against published processes (70% of each outcome right, and temperatures within 50 K, better than guessing their median and 75% in order). So did an earlier version, whose cases guided its changes. It ran at its own doses, on flat faces, and is fitted to no case, but wasn't built blind to any. Growth counted, self-limited or not, at any temperature that the paper tried, unless one foreign solid stayed favoured. The figures are rev-vdW-DF2's. Its new cases are too few for a pass. Of 6 processes that grew the metal, it grew it in 3, but all of those are just old cases with one more dose. In 6 that grew an oxide or a nitride, it grew no metal, but nothing else either. For 7 precursors, its temperatures of decomposition were a mean 219 K from the published ones (42% of the absolute temperature; +162 K with its sign), or 120 K (23%; +40 K) if their carbon can become graphite, against 85 K for guessing their median. Many of the published ones are only upper bounds, and one is disputed. On the old cases, which are no test of the changes, it grew the metal in 19 of the 24 that did (RPBE in 4, and rev-vdW-DF2 in 2 if every adsorbate crowds every other), and wrongly in 3 of the 11 that didn't. It was off by 78 K (16%; +58 K) in 18 lowest reported temperatures of growth, against 47 K for guessing, and by 267 K (50%; +255 K) in 8 of decomposition, or 126 K (24%; +37 K) with graphite, against 86 K. Temperatures outside 50 to 650 °C count as those ends, and without graphite 9 of the 15 precursors didn't decompose below 650 °C. Most of the processes that grew the metal burn the ligands of Ru, Rh or Ir, and none confirms the model's growth from a chloride, or of a silicide or an aluminide.", "Against the tabulated enthalpies of 26 whole reactions of 12 precursors (halides, carbonyls and RuO₄), for each molecule of precursor, the mean absolute error was 1.57 eV (47% of the mean size) in rev-vdW-DF2, 1.59 (47%) in r²SCAN+rVV10, 1.94 (57%) in optB88-vdW and 1.76 (52%) in RPBE. Every one was too far uphill in every method, so the methods' spread doesn't show this error. VASP repeated three of them in all but RPBE, and was a further 0.05 to 0.36 eV uphill (2% to 13% of the error). In rev-vdW-DF2, 93 differences between them of over 0.3 eV (5.1 on average) were 15% off, and 95% had the right sign. So rev-vdW-DF2 missed our pass mark (0.5 eV and 15%). For 3 that burn two precursors' ligands, the mean absolute error was 5.53 eV (8.9% of the mean size) in rev-vdW-DF2, 4.46 (7.1%) in r²SCAN+rVV10, 5.67 (9.1%) in optB88-vdW and 4.88 (7.8%) in RPBE. So rev-vdW-DF2 missed our pass mark (the same).", "Against 15 barriers of small molecules on Ru, Rh, Ir and NiAl, derived from measurements (three are those of functionals that match molecular beams, one of them RPBE), the mean absolute error was 0.41 eV (46% of the mean size) in rev-vdW-DF2, 0.50 (55%) in r²SCAN+rVV10, 0.35 (39%) in optB88-vdW and 0.16 (18%) in RPBE. On average rev-vdW-DF2 put the 7 from the gas 0.56 eV (77%) too low, the 5 splittings on the surface 0.29 eV (31%) too low and the 3 recombinations 0.28 eV (22%) too high. In rev-vdW-DF2, 29 differences between them of over 0.2 eV (0.87 on average) were 58% off, and 86% had the right sign. So rev-vdW-DF2 missed our pass mark (0.2 eV and 25%, with differences under 50% off and 85% right in sign). RPBE met it. Trends between faces are barely tested. No measured case had a halogen, a precursor or a large ligand, or was on Mo or a silicide.", "Against 9 binding energies of H, O and small molecules on Ru, Rh and Ir, derived from measurements, the mean absolute error was 0.33 eV (29% of the mean size) in rev-vdW-DF2, 0.49 (43%) in r²SCAN+rVV10, 0.33 (29%) in optB88-vdW and 0.29 (25%) in RPBE. In rev-vdW-DF2, all of them were too strong. RPBE's error is mostly that of NH₃ and two alkanes, which it binds too weakly or not at all. In rev-vdW-DF2, 7 differences between them of over 0.2 eV (0.61 on average) were 25% off, and 100% had the right sign. So rev-vdW-DF2 missed our pass mark (0.2 eV and 25%, with differences under 50% off and 85% right in sign). Trends between faces are barely tested. No measured case had a halogen, a precursor or a large ligand, or was on Mo or a compound."], "this_network": {"fragments": 75, "steps": {"with a saddle": 127, "with no saddle on their lowest proposed path": 4, "with an estimated top": 6, "dropped, since a fragment of theirs falls apart by itself": 2, "left out for want of a value": 1}, "layers": 11, "left_out": ["MoCl* + H* → Mo* + HCl*"]}, "how_steps_are_given": "Each functional's list is the reaction energy and the barrier (electronic, in eV), and log10 of the rate constant per second at 200, 300 and 400 °C. All are for the bare face, and count from reactants that lie apart, so crowding changes them. A rate is the constant times each reactant's coverage, and a landing's is for one site at its dose's pressure. The bonds and the prefactor are rev-vdW-DF2's, and the prefactor goes with the electronic barrier at 300 °C. The lists of fastest steps rank only scissions, chosen transfers and desorption, and not additions or most other reverse steps, which may be faster.", "cycle": {"simulation": "rev-vdW-DF2's at 375 °C", "outcome": "unlimited growth", "its last cycle's balance for each Mo atom, to two figures, without traces but with side reactions, which an endless supply of gas can make huge": "280000 MoOCl3(g) → Mo(s) + 5.4 MoOCl4(g) + 140000 MoCl4(g) + 140000 MoO2Cl2(g) + 0.31 MoCl3(g) + 1.1 MoOCl2(g)", "doubt": "For its gases to leave at 375 °C, the model's crowding has to weaken their binding: MoO2Cl2's by at least 2.5 eV, MoCl4's by at least 3.2 eV, MoOCl4's by at least 3.7 eV, MoOCl2's by at least 2.5 eV and MoCl3's by at least 2.4 eV. On a real face they may stay, or react in another way.", "route": "One closed route along that cycle's net flows, for one unit of Mo. Others run beside it, so its net reaction needn't be the balance. By rev-vdW-DF2's free energies, about 1e-2 Pa of each by-product would stop it, and the model lets none build up. On balance this route takes up no CH3CH(CH3)OH.", "net": {"reaction": "6 MoOCl3(g) → Mo(s) + 4 MoOCl4(g) + MoO2Cl2(g)", "electronic energy, and free energy at 200, 300 and 400 °C with each gas at 1 bar, in eV": {"rev-vdW-DF2": [-1.16, 0.78, 1.17, 1.56], "r²SCAN+rVV10": [-0.24, 1.7, 2.09, 2.48], "optB88-vdW": [-0.93, 1.02, 1.4, 1.79], "RPBE": [0.4, 2.34, 2.73, 3.12]}, "agreement": "The functionals agree on the sign at 300 °C, where they differ by up to 1.56 eV, or 84% of its mean size.", "by_other_methods": {"about": "Enthalpy at 298 K, partly from measurement. The gases and the solid's free atoms are in each method, in Gaussians, with rev-vdW-DF2's vibrations. The atoms condense by their elements' measured enthalpies of sublimation (CRC Handbook, 2000), and a compound forms from its elements in rev-vdW-DF2. It has no spin–orbit coupling, whose lowering of a heavy atom would put deposition further downhill. No rate or simulation uses it. Against the tabulated enthalpies of 12 reductions of gaseous halides and oxides by H₂, the mean absolute error was 0.46 eV (20% of the mean size) in ωB97M-V, 0.55 (23%) in ωB97M(2) and 0.35 (15%) in CCSD(T). So ωB97M-V missed our pass mark (0.5 eV and 15%). On the 26 reactions by which the slabs' methods were checked, the mean absolute error was 0.72 eV (21% of the mean size) in ωB97M-V, 0.85 (25%) in ωB97M(2) and 0.32 (9.4%) in CCSD(T). On the 3 that burn ligands, the mean absolute error was 1.68 eV (2.7% of the mean size) in ωB97M-V, 1.68 (2.7%) in ωB97M(2) and 0.32 (2.1%) in CCSD(T) (on the 1 that gave a value). No scored case had Rh or Ir.", "enthalpy_at_25_°C_eV": {"CCSD(T)": -0.01, "ωB97M-V": 0.81, "ωB97M(2)": 0.04}}}, "doses": [{"dose": "MoOCl3", "sum": "6 MoOCl3(g) → Mo(s) + 4 MoOCl4(g) + MoO2Cl2(g)", "steps": [{"step": "MoOCl3(g) → MoOCl3*", "times": "6", "rev-vdW-DF2": [-5.36, 0.0, 3.7, 3.7, 3.7], "r²SCAN+rVV10": [-5.81, 0.0, 3.7, 3.7, 3.7], "optB88-vdW": [-5.28, 0.0, 3.7, 3.7, 3.7], "RPBE": [-3.18, 0.0, 3.7, 3.7, 3.7]}, {"step": "MoOCl3* → MoOCl2* + Cl*, with no saddle by assumption", "note": "Many starts of MoOCl3* fell apart as they relaxed on the learned potential PET-MAD, so the simulation lets it split and rejoin with no saddle, beside any path that has one. DFT didn't test that.", "reaction_energy_eV": {"rev-vdW-DF2": -0.36, "r²SCAN+rVV10": -0.29, "optB88-vdW": -0.4, "RPBE": -0.56}}, {"step": "MoOCl3* + Cl* → MoOCl4*", "times": "5", "rev-vdW-DF2": [1.06, 1.06, 1.4, 3.3, 4.7], "r²SCAN+rVV10": [1.11, 1.11, 0.9, 3.0, 4.4], "optB88-vdW": [1.06, 1.06, 1.3, 3.3, 4.7], "RPBE": [0.89, 0.89, 3.2, 4.9, 6.0], "bonds_at_the_saddle": "Mo–Cl 2.58 Å", "log10_prefactor": 12.7}, {"step": "MoOCl4* → MoCl4* + O*", "note": "In DFT further bonds parted beyond its top.", "rev-vdW-DF2": [-1.16, 0.16, 10.8, 11.0, 11.2], "r²SCAN+rVV10": [-1.18, 0.18, 10.5, 10.8, 11.0], "optB88-vdW": [-1.22, 0.12, 11.1, 11.4, 11.5], "RPBE": [-1.12, 0.12, 11.1, 11.3, 11.5], "bonds_at_the_saddle": "Mo–O 2.56 Å", "log10_prefactor": 12.4}, {"step": "MoOCl4* → MoOCl4(g)", "times": "4", "rev-vdW-DF2": [6.07, 6.07, -46.6, -35.5, -27.7], "r²SCAN+rVV10": [6.79, 6.79, -54.3, -41.8, -33.1], "optB88-vdW": [5.98, 5.98, -45.6, -34.7, -27.0], "RPBE": [3.88, 3.88, -23.3, -16.2, -11.3], "log10_prefactor": 17.9}, {"step": "MoCl4* → MoCl2* + 2 Cl*, with no saddle by assumption", "note": "Many starts of MoCl4* fell apart as they relaxed on the learned potential PET-MAD, so the simulation lets it split and rejoin with no saddle, beside any path that has one. DFT didn't test that.", "reaction_energy_eV": {"rev-vdW-DF2": -0.99, "r²SCAN+rVV10": -0.95, "optB88-vdW": -0.99, "RPBE": -1.17}}, {"step": "MoOCl2* + O* → MoO2Cl2*", "note": "In DFT further bonds parted beyond its top.", "rev-vdW-DF2": [0.33, 0.62, 5.9, 7.1, 7.9], "r²SCAN+rVV10": [0.31, 0.66, 5.4, 6.7, 7.5], "optB88-vdW": [0.39, 0.61, 6.0, 7.1, 7.9], "RPBE": [0.53, 0.61, 6.0, 7.1, 7.9], "bonds_at_the_saddle": "Mo–O 2.79 Å", "log10_prefactor": 12.5}, {"step": "MoO2Cl2* → MoO2Cl2(g)", "rev-vdW-DF2": [4.99, 4.99, -34.5, -25.3, -18.9], "r²SCAN+rVV10": [5.57, 5.57, -40.6, -30.4, -23.3], "optB88-vdW": [4.94, 4.94, -33.9, -24.9, -18.6], "RPBE": [2.88, 2.88, -12.0, -6.7, -3.1], "log10_prefactor": 18.6}, {"step": "MoCl2* → MoCl* + Cl*", "rev-vdW-DF2": [0.04, 0.38, 8.8, 9.5, 10.0], "r²SCAN+rVV10": [-0.01, 0.35, 9.1, 9.8, 10.2], "optB88-vdW": [0.06, 0.4, 8.6, 9.3, 9.9], "RPBE": [0.11, 0.49, 7.7, 8.6, 9.2], "bonds_at_the_saddle": "Mo–Cl 2.88 Å", "log10_prefactor": 12.8}, {"step": "MoCl* → Mo* + Cl*", "rev-vdW-DF2": [-0.3, 0.09, 11.7, 11.9, 12.0], "r²SCAN+rVV10": [-0.32, 0.08, 11.8, 12.0, 12.1], "optB88-vdW": [-0.28, 0.09, 11.7, 11.9, 12.0], "RPBE": [-0.19, 0.14, 11.2, 11.5, 11.6], "bonds_at_the_saddle": "Mo–Cl 2.72 Å", "log10_prefactor": 12.7}, {"step": "Mo* → Mo(s)", "reaction_energy_eV": {"rev-vdW-DF2": -1.12, "r²SCAN+rVV10": -1.18, "optB88-vdW": -1.03, "RPBE": -0.99}}]}]}, "competing_reactions": {"fastest_steps_of_each_reactant_and_ligand": {"MoOCl3*": [{"step": "MoOCl3* → MoOCl2* + Cl*, with no saddle by assumption", "values": "as above"}, {"step": "MoOCl3* → MoOCl2* + Cl*", "rev-vdW-DF2": [-0.36, 0.2, 10.3, 10.6, 10.9], "r²SCAN+rVV10": [-0.29, 0.24, 9.9, 10.3, 10.6], "optB88-vdW": [-0.4, 0.18, 10.5, 10.9, 11.1], "RPBE": [-0.56, 0.17, 10.6, 10.9, 11.1], "bonds_at_the_saddle": "Mo–Cl 3.12 Å", "log10_prefactor": 12.4}, {"step": "MoOCl3* → MoCl3* + O*", "note": "In DFT further bonds parted beyond its top.", "rev-vdW-DF2": [0.12, 0.57, 6.6, 7.6, 8.4], "r²SCAN+rVV10": [0.18, 0.62, 6.0, 7.2, 8.0], "optB88-vdW": [0.08, 0.53, 7.0, 8.0, 8.7], "RPBE": [-0.21, 0.46, 7.8, 8.6, 9.2], "bonds_at_the_saddle": "Mo–O 2.72 Å", "log10_prefactor": 12.6}, {"step": "MoOCl3* → MoOCl3(g)", "rev-vdW-DF2": [5.36, 5.36, -37.1, -27.3, -20.4], "r²SCAN+rVV10": [5.81, 5.81, -41.9, -31.3, -23.8], "optB88-vdW": [5.28, 5.28, -36.2, -26.6, -19.8], "RPBE": [3.18, 3.18, -13.8, -8.1, -4.1], "log10_prefactor": 19.8}], "CH3CH(CH3)OH*": [{"step": "CH3CH(CH3)OH* → CH3CH(CH3)O* + H*", "rev-vdW-DF2": [-1.58, 0.28, 11.7, 12.0, 12.1], "r²SCAN+rVV10": [-1.7, 0.29, 11.6, 11.9, 12.1], "optB88-vdW": [-1.6, 0.3, 11.5, 11.8, 12.0], "RPBE": [-1.34, 0.37, 10.8, 11.2, 11.5], "bonds_at_the_saddle": "O–H 1.18 Å", "log10_prefactor": 14.4}, {"step": "CH3CH(CH3)OH* → CH3CH(CH3)OH(g)", "rev-vdW-DF2": [1.03, 1.03, 6.5, 8.3, 9.5], "r²SCAN+rVV10": [1.19, 1.19, 4.8, 6.8, 8.2], "optB88-vdW": [1.08, 1.08, 5.9, 7.8, 9.1], "RPBE": [0.13, 0.13, 13.0, 13.1, 13.1], "log10_prefactor": 17.3}, {"step": "CH3CH(CH3)OH* → CH3CH(CH2)OH* + H*", "rev-vdW-DF2": [-0.52, 0.69, 6.6, 7.6, 8.3], "r²SCAN+rVV10": [-0.64, 0.69, 6.6, 7.6, 8.3], "optB88-vdW": [-0.44, 0.77, 5.8, 6.9, 7.7], "RPBE": [-0.16, 0.97, 3.6, 5.1, 6.2], "bonds_at_the_saddle": "C–H 1.54 Å", "log10_prefactor": 13.7}]}, "the_precursor_alone": {"about": "One dose and purge of the precursor on the clean face at 400 °C, in rev-vdW-DF2's simulation.", "gases_given_off_less_taken_up_per_nm2": {"MoOCl3(g)": -42000, "MoCl4(g)": 21000, "MoO2Cl2(g)": 21000, "MoOCl4(g)": 1.0, "MoOCl2(g)": 0.3, "MoCl3(g)": 0.089}, "left_on_each_nm2": {"O*": 8.6, "Cl*": 4.0}, "doubt": "For its gases to leave at 400 °C, the model's crowding has to weaken their binding: MoCl4's by at least 3.1 eV, MoO2Cl2's by at least 2.4 eV, MoOCl4's by at least 3.6 eV and MoOCl2's by at least 2.4 eV. On a real face they may stay, or react in another way.", "one_of_its_routes": "MoOCl3(g) → 1/2 MoCl4(g) + 1/2 MoO2Cl2(g)", "steps": [{"step": "MoOCl3(g) → MoOCl3*", "values": "as above"}, {"step": "MoOCl3* → MoOCl2* + Cl*, with no saddle by assumption", "times": "1/2", "values": "as above"}, {"step": "MoOCl3* + Cl* → MoOCl4*", "times": "1/2", "values": "as above"}, {"step": "MoOCl4* → MoCl4* + O*", "times": "1/2", "values": "as above"}, {"step": "MoCl4* → MoCl4(g)", "times": "1/2", "rev-vdW-DF2": [5.74, 5.74, -42.1, -31.6, -24.3], "r²SCAN+rVV10": [5.91, 5.91, -43.9, -33.1, -25.5], "optB88-vdW": [5.64, 5.64, -41.0, -30.7, -23.5], "RPBE": [3.59, 3.59, -19.2, -12.7, -8.2], "log10_prefactor": 18.9}, {"step": "MoOCl2* + O* → MoO2Cl2*", "times": "1/2", "values": "as above"}, {"step": "MoO2Cl2* → MoO2Cl2(g)", "times": "1/2", "values": "as above"}]}, "by_thermodynamics": {"about": "Each reactant's most favourable overall reaction by itself or with the film, whatever its rate, among the calculated solids and this network's gases, by rev-vdW-DF2's free energy at 300 °C.", "MoOCl3": {"reaction": "Mo(s) + MoOCl3(g) → 3/2 MoCl2(s) + 1/2 MoO2(s)", "electronic energy, and free energy at 200, 300 and 400 °C with each gas at 1 bar, in eV": {"rev-vdW-DF2": [-2.56, -1.25, -0.99, -0.74], "r²SCAN+rVV10": [-2.8, -1.49, -1.23, -0.97], "optB88-vdW": [-2.76, -1.45, -1.2, -0.94], "RPBE": [-0.93, 0.38, 0.64, 0.9]}, "agreement": "The functionals disagree on the sign at 300 °C, where they differ by up to 1.87 eV, or 184% of its mean size."}, "CH3CH(CH3)OH": {"reaction": "13/2 Mo(s) + CH3CH(CH3)OH(g) → 3 Mo2C(s) + 1/2 MoO2(s) + 4 H2(g)", "electronic energy, and free energy at 200, 300 and 400 °C with each gas at 1 bar, in eV": {"rev-vdW-DF2": [-1.43, -3.79, -4.09, -4.41], "r²SCAN+rVV10": [-0.98, -3.34, -3.64, -3.96], "optB88-vdW": [-1.47, -3.83, -4.13, -4.45], "RPBE": [-0.16, -2.52, -2.82, -3.14]}, "agreement": "The functionals agree on the sign at 300 °C, where they differ by up to 1.31 eV, or 36% of its mean size."}}, "decomposition_in_the_gas": {"method": "Single points in Gaussian bases in our DFT code, on PBE0-D3(BJ) structures, for the single steps that a search with the learned potential OrbMol-v2 found likeliest. Saddles have transition-state theory's rates, and bonds that break without one a ceiling, from rejoining at every collision. The rates are for 10 Pa of the vapour in 100 Pa of N2, and are forward ones alone, so less is lost where the products rejoin. Surfaces, chains and routes of several steps aren't counted, and can be far faster. Against 5 measured rates of silanes' and aluminium alkyls' eliminations at high pressure, the rates were off by a mean factor of 18.1 in ωB97M-V, 19.8 in PBE0-D3(BJ) and 86.0 in r²SCAN-D4. As free-energy barriers, in ωB97M-V, 8 differences between them of over 0.2 eV (0.68 on average) were 29% off, and 100% had the right sign. So ωB97M-V missed our pass mark (tenfold, with differences under 50% off and 85% right in sign). No transition metal's rate was checked, nor the slowing at low pressure. These rates aren't in the simulation.", "MoOCl3": {"fastest_at_400_°C": "MoOCl3 → MoOCl2 + Cl", "doubts": ["Some of these results are doubtful; see the notes after them."], "log10 of a ceiling on the calculated channels' forward rate per second at 200, 300 and 400 °C": {"ωB97M-V": [-18.6, -13.0, -9.1], "PBE0-D3(BJ)": [-19.8, -13.9, -9.9], "r²SCAN-D4": [-22.2, -15.8, -11.4], "ωB97M(2)": [-19.8, -13.9, -9.8], "CCSD(T)": [-18.5, -12.8, -9.0]}, "notes_on_the_results": {"doubts": ["The splitting of Mo2O2Cl6 isn't counted as decomposition. In ωB97M-V, 31.3% of the formula units in 10 Pa are single MoOCl3 at 100 °C, and 100% at 400 °C. The total lacks their reactions with each other, and the oligomers' own channels."]}}, "CH3CH(CH3)OH": {"fastest_at_400_°C": "CH3CH(CH3)OH → CH3CHCH2 + H2O", "log10 of the calculated channels' forward rate per second at 200, 300 and 400 °C": {"ωB97M-V": [-16.1, -10.9, -7.3], "PBE0-D3(BJ)": [-15.7, -10.5, -6.9], "r²SCAN-D4": [-14.0, -9.2, -5.6], "ωB97M(2)": [-16.6, -11.3, -7.6], "CCSD(T)": [-16.9, -11.6, -7.8]}}}}, "simulated_growth": {"about": "Simulated every 25 °C. Growth is the metal's atoms a nm² in the last cycle, and counts from 0.15. It's unlimited, as in chemical vapour deposition, if it's over 30 or if a dose of the precursor by itself still deposits over a quarter as much after 200 to 1,900 s of it, on the shared steps, which lack any traps or routes that this cycle's add. That deposit may then still be changing, by tenfold or more. What one reactant deposits otherwise is named at about that share, and etching is a net loss of the metal. Such rates assume an endless supply of gas. Self-limited growth needn't be saturated, since the cycle may clear the residues that stop a reactant by itself. A window is where growth is self-limited, the metal's share of the deposit is within 9 at.% of the film's, the precursor doesn't go on depositing with its residues, and no foreign solid is named. One is named only if it's favoured at the end of every dose (in unlimited growth, of the precursor's), among the elements and the incomplete set of compounds, nearly all binary, that were calculated. The face also has to hold over one atom a nm² of each of its foreign elements, even if only in whole ligands, so a solid may be favoured within a window too. Of several, the one that gains most for each of its atoms is named, though another may be more stable. All four functionals put every checked deposition from a halide, a carbonyl or RuO4 too far uphill, by about half of its enthalpy's mean size, so a lack of growth, or etching, may be false even where they agree.", "doubt": "MoCl3 or MoCl4 or MoOCl2 leaves as fast as its vapour pressure in the model allows at 50 to 150 and 350 to 375 °C in optB88-vdW. That rate is an upper bound, and the pressure can be several powers of ten off, so any etching, onset or end of growth there is unsure. Up to 400 °C the film is etched as MoO2Cl2 in only some functionals (325 °C in RPBE), so that may be their error. Up to 400 °C the film is etched as MoCl4 in only some functionals (350 to 400 °C in RPBE), so that may be their error. Near or below the simulated amounts of O*, DFT's layers rebuild the face or react, so their saturation is unsure, and a real face may go on reacting.", "rev-vdW-DF2": {"outcomes": {"50 to 350 °C": "no growth of Mo", "375 to 500 °C": "unlimited growth", "525 to 650 °C": "no growth of Mo"}, "°C": [100, 150, 200, 250, 300, 350, 400], "Mo in a cycle": [0, 0, 0.0059, 0.13, 0.14, 0.14, 0.18], "Mo from the precursor alone": [0, 0, 0.0059, 0.13, 0.14, 0.14, 0.18], "at_350_°C_where_the_cycles_give_no_growth": {"left_on_each_nm2": {"O*": 8.3, "Cl*": 4.0}, "most_limiting_step": "MoOCl4* → MoOCl4(g), in the dose and purge of MoOCl3. Its barrier on the bare face is 6.07 eV. Made ten times faster both ways, it raises the growth a few cycles later from 0.14 to 1.1, the most of 10 tried that pile up no residue. Over the last 20 of 200 more cycles the mean growth is 1.1 with that haste, and 0.14 without."}}, "r²SCAN+rVV10": {"outcomes": {"50 to 125 °C": "no growth of Mo", "150 to 650 °C": "no growth of Mo, with solid MoO2 favoured"}, "°C": [100, 150, 200, 250, 300, 350, 400], "Mo in a cycle": [0, 0, 0, 0, 0, 0, 0], "Mo from the precursor alone": [0, 0, 0, 0, 0, 0, 0], "at_400_°C_where_the_cycles_give_no_growth": {"left_on_each_nm2": {"O*": 14}}}, "optB88-vdW": {"outcomes": {"50 to 575 °C": "no growth of Mo", "600 to 625 °C": "no growth of Mo, with solid MoO2 favoured", "650 °C": "etching"}, "°C": [100, 150, 200, 250, 300, 350, 400], "Mo in a cycle": [0, 0, 0.0056, 0.067, 0.069, 0.081, 0.076], "Mo from the precursor alone": [0, 0.0054, 0.0056, 0.067, 0.069, 0.081, 0.076], "at_400_°C_where_the_cycles_give_no_growth": {"left_on_each_nm2": {"O*": 11, "Cl*": 2.5}, "most_limiting_step": "MoOCl4* → MoOCl4(g), in the dose and purge of MoOCl3. Its barrier on the bare face is 5.98 eV. Made ten times faster both ways, it raises the growth a few cycles later from 0.076 to 1, the most of 9 tried that pile up no residue. Over the last 20 of 200 more cycles the mean growth is 1 with that haste, and 0.076 without."}}, "RPBE": {"outcomes": {"50 to 300 °C": "no growth of Mo", "325 to 650 °C": "etching"}, "°C": [100, 150, 200, 250, 300, 350, 400], "Mo in a cycle": [0, 0, 0, 0, 0, -0.56, -2.0], "Mo from the precursor alone": [0, 0, 0, 0, 0, 0, -2.0], "at_300_°C_where_the_cycles_give_no_growth": {"left_on_each_nm2": {"O*": 14}}}, "rev-vdW-DF2, if every adsorbate crowds every other": {"50 to 350 °C": "no growth of Mo", "375 to 500 °C": "unlimited growth", "525 to 625 °C": "no growth of Mo", "650 °C": "etching"}, "rev-vdW-DF2, if a metal atom can join or leave the film with one halogen, as at a kink": {"50 to 250 °C": "no growth of Mo", "275 °C": "unlimited growth", "300 to 325 °C": "no growth of Mo", "350 to 575 °C": "unlimited growth", "600 °C": "no growth of Mo", "625 to 650 °C": "etching"}}, "one_simulated_cycle": {"about": "Cycle 19 of rev-vdW-DF2's simulation at 375 °C, on each nm². Only the largest amounts are given.", "doses": [{"dose": "MoOCl3", "gases_given_off_less_taken_up": {"MoOCl3(g)": -44000, "MoO2Cl2(g)": 22000, "MoCl4(g)": 22000, "MoOCl4(g)": 0.86, "MoOCl2(g)": 0.17, "MoCl3(g)": 0.049}, "left_after_its_purge": {"O*": 8.5, "Cl*": 4.0}}, {"dose": "CH3CH(CH3)OH", "gases_given_off_less_taken_up": {}, "left_after_its_purge": {"O*": 8.5, "Cl*": 4.0}}]}, "simulated_window_up_to_400_°C": {"rev-vdW-DF2": "none", "r²SCAN+rVV10": "none", "optB88-vdW": "none", "RPBE": "none", "agreement": "No functional has one.", "rev-vdW-DF2, if every adsorbate crowds every other": "none", "rev-vdW-DF2, if the steps whose tops weren't found have no barrier": "none", "rev-vdW-DF2, if a metal atom can join or leave the film with one halogen, as at a kink": "none"}}